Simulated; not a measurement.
{"formula": "K3Tl3HgBr8", "space_group": "R-3m", "property": "relaxed structure and formation energy", "method": {"name": "r²SCAN+rVV10", "program": "our DFT code"}, "notes": ["A learned potential took the relaxation's first steps, and DFT finished it. No distortion of lower symmetry was looked for, except any that an order of spins or orbitals brings, so the crystal may be unstable against one.", "The values with spin–orbit coupling rest on a further run, with no atom moved. All the others leave it out. In our tests on six compounds, our DFT code and VASP differed by 0.01 eV per atom on average in the coupling's effect on the formation energy.", "The hull is built from a list of measured and predicted phases of these elements, in the same method. Most of those were relaxed by a learned potential and then loosely by DFT, which in a few left the potential's cell as it was.", "Without spin–orbit coupling, which lowers free atoms of Tl, Pb, Bi and Po, the cohesive energy is too high.", "A label such as Br1 counts that element's sites, in the structure's order.", "The formation energy is relative to bcc K, hcp Tl, solid Hg and solid Br₂.", "Our list of phases has no other structure of this formula, so none was compared.", "Without spin–orbit coupling, the gap in r²SCAN+rVV10 of a halide of Tl or Pb is typically about 10% too narrow."], "structure": {"cell": {"a": 9.161, "c": 22.914}, "sites": [["K", "9d", 0.5, 0, 0.5], ["Tl", "9e", 0.5, 0, 0], ["Hg", "3b", 0, 0, 0.5], ["Br", "6c", 0, 0, 0.2474], ["Br", "18h", 0.1469, 0.8531, 0.5719]], "relaxed_in": "r²SCAN+rVV10", "before_relaxation": {"source": "a calculated one from the Alexandria database", "space_group": "R-3m", "cell": {"a": 9.387, "c": 23.223}, "sites": [["K", "9d", 0.5, 0, 0.5], ["Tl", "9e", 0.5, 0, 0], ["Hg", "3b", 0, 0, 0.5], ["Br", "6c", 0, 0, 0.2477], ["Br", "18h", 0.1459, 0.8541, 0.572]]}}, "values": {"formation_energy_eV_per_atom": -1.248, "energy_above_hull_meV_per_atom": 49, "cohesive_energy_eV_per_atom": 2.74, "band_gap_eV": 2.36, "gap_is_direct": false, "least_direct_gap_eV": 2.61, "density_g_per_cm3": 4.7, "volume_Å3_per_atom": 37.01, "magnetic_order": "none", "formation_energy_with_spin_orbit_eV_per_atom": -1.21, "band_gap_with_spin_orbit_eV": 2.33, "least_direct_gap_with_spin_orbit_eV": 2.58, "dimensions_of_bonding": 3, "is_polar": false, "nearest_neighbours_Å": {"Hg–Br": 2.85, "K–Br": 3.23, "Tl–Br": 3.3}, "neighbours": {"K": "6 Br (2 at 3.23 and 4 at 3.26 Å) [KBr₆ octahedron, angles 76 to 104°]", "Tl": "6 Br (2 at 3.30 and 4 at 3.31 Å) [TlBr₆ octahedron, angles 75 to 105°]", "Hg": "6 Br at 2.85 Å [HgBr₆ octahedron]", "Br1": "3 K at 3.23 Å and 3 Tl at 3.30 Å", "Br2": "1 Hg at 2.85 Å, 2 K at 3.26 Å and 2 Tl at 3.31 Å"}, "lowest_mixture_of_other_formulas": [{"formula": "Tl4HgBr6", "space_group": "P4/mnc", "share_of_atoms": 0.55, "formation_energy_eV_per_atom": -0.865, "structure_is_from": "the Materials Project"}, {"formula": "KBr", "space_group": "Fm-3m", "share_of_atoms": 0.267, "formation_energy_eV_per_atom": -1.979, "structure_is_from": "the Materials Project"}, {"formula": "K4HgBr6", "space_group": "P4/mnc", "share_of_atoms": 0.183, "formation_energy_eV_per_atom": -1.602, "structure_is_by_analogy": true}], "energy_above_that_mixture_meV_per_atom": 49}, "notes_on_the_results": {"notes": ["Through its 6 Br, Tl shares edges with 4 Tl and 2 Hg. Through its 6 Br, Hg shares edges with 6 Tl. That count leaves out K.", "No moments survive from a start with parallel spins.", "The band gap is indirect, from the zone-boundary point k = (0, 0, 1.5) to Γ. The least direct gap lies at the zone-boundary point k = (0, 0, 1.5). Here k is in the reciprocal axes of the conventional cell."], "on_the_method": {"known_error": "On compounds with a large volume per atom in our tests, it missed measured formation enthalpies by 0.06 eV per atom and volumes by 1.7% on average. Its competing phases and elements may have used any of our builds. Put on one zero, their energies agreed within 0.13 meV per atom in nine of ten, but about one magnetic run in fifty ended in another state."}}, "run_times": {"relaxation_and_ground_state": ["The learned potential PET-MAD, first guess at the structure, which DFT may not use (15 atoms): 7 s on 4 vCPUs (AMD EPYC).", "Our DFT code, r²SCAN+rVV10 single point, 2 runs (15 atoms, 16 k-points): 10 s and 38 s (spin-polarised) on 4 vCPUs (Intel Xeon).", "Our DFT code, r²SCAN+rVV10 relaxation (15 atoms, 16 k-points, 6 steps): 55 s on 4 vCPUs (Intel Xeon).", "Our DFT code, r²SCAN+rVV10 relaxation (15 atoms, 4×4×4 k-mesh, 2 steps): 11 s on 16 vCPUs (Intel Xeon).", "Our DFT code, r²SCAN+rVV10 single point with band energies (15 atoms, 16 k-points, bands at 30 k-points): 5 s on 16 vCPUs (AMD EPYC).", "Our DFT code, r²SCAN+rVV10 single point with band energies (15 atoms, 16 k-points, bands at 7 k-points): 17 s on 4 vCPUs (Intel Xeon).", "Our DFT code, r²SCAN+rVV10+SOC single point with band energies (15 atoms, 16 k-points, bands at 10 k-points): 17 s on 16 vCPUs (Intel Xeon).", "Together these used 17 vCPU-minutes."]}}